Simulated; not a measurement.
{"formula": "Sr2ZnS3", "space_group": "Pnma", "property": "point defect", "of": {"defect": "Li on Zn's site"}, "method": {"name": "r²SCAN supercell at one k-point, searched from several starting structures in PBEsol, corrected for its size, and set against HSE06's band edges", "program": "VASP 6.6.1, with our DFT code for the band edges and the permittivity, and pydefect 0.10.1 for the correction", "known_error": "Twenty-four acceptors' levels were 0.26 eV from measured ones on average, and mostly too deep, and localised holes were up to 0.8 eV too deep; formation energies were 0.5 eV off for Schottky and Frenkel pairs, nearly all in halides, and a like calculation of neutral oxygen vacancies was 0.8 eV off."}, "notes": ["Charges from +1 to −1 were calculated, in a supercell of 96 atoms whose images lie 11.8 Å apart. There, at one mean-value k-point, away from Γ, VASP relaxed nine defect structures with PBEsol, and then, with r²SCAN, the best at each charge that the defect held. A relaxation stops, often at its first step in the second functional, once it is predicted to gain under 4 meV more in the first or 8 meV in the second, and that gain is counted. One that runs out of steps may have up to 50 meV left. The size correction (after Kumagai and Oba) uses a static permittivity of 11.5 to 12.2 by axis.", "The remaining notes are on the crystal's structure and ground state.", "The gap in r²SCAN is typically 20 to 30% too narrow, by our tests."], "caution": "Some of these results are doubtful; see the notes after them.", "values": {"host_band_gap_eV": 3.38, "stable_charges": [1, 0, -1], "transition_levels": [{"charges": "+1/0", "above_valence_band_eV": null, "below_conduction_band_eV": null}, {"charges": "0/-1", "above_valence_band_eV": 0.55, "below_conduction_band_eV": 2.82, "kind": "hole localised at the defect"}], "formation_energy_with_fermi_level_at_valence_band_top_eV": {"+1": 0.43, "0": 0.77, "-1": 1.32}, "formation_energy_with_fermi_level_in_mid_gap_eV": -0.36, "growth_for_these_energies": {"favours_the_defect": "most", "chemical_potentials_from_elements_at_0_K_eV": {"Li": -2.27, "Zn": -1.96}, "in_equilibrium_with": ["the phases into which the crystal would decompose, in its place", "elemental S", "solid ZnS from the Materials Project", "solid Li₂S from the Materials Project"]}, "unpaired_electrons": {"+1": 0, "0": 1, "-1": 0}, "capture_of_a_carrier": {"charge_before": 0, "captures": "electron", "zero_phonon_line_eV": 2.82, "relaxation_energy_eV": 0.67, "mean_phonon_energy_meV": 28, "huang_rhys_factor": 23.8, "classical_barrier_to_nonradiative_capture_eV": 1.75, "emission_peak_if_radiative_eV": 2.16, "emission_width_at_300_K_eV": 0.46}}, "structure": {"cell": {"a": 8.481, "b": 4.072, "c": 16.438}, "sites": [["Sr", "4c", 0.0804, 0.25, 0.2149], ["Sr", "4c", 0.2424, 0.25, 0.9579], ["Zn", "4c", 0.128, 0.25, 0.6338], ["S", "4c", 0.0061, 0.25, 0.4006], ["S", "4c", 0.1812, 0.25, 0.7737], ["S", "4c", 0.3737, 0.25, 0.5719]], "relaxed_in": "r²SCAN", "starting_structure": "a calculated one from the Materials Project"}, "ground_state": {"method": "r²SCAN", "program": "our DFT code", "energy_above_hull_meV_per_atom": 36, "magnetic_order": "none"}, "notes_on_the_results": {"notes": ["Aligned by the mean electrostatic potential, HSE06's valence-band top lies 0.43 eV below r²SCAN's, and its conduction-band bottom 0.16 eV above r²SCAN's, whose gap is 2.79 eV with the supercell's settings. Unless it is said below, a deep level stays put while those edges move, so its depth changes by that edge's shift.", "The level (+1/0) isn't settled, since if the localised hole comes out too deep, it comes out too near the valence band. The crossing (+1/−1) doesn't depend on that, and lies 0.45 eV above the valence-band top. At the level (0/−1) the hole is localised on a pair of S that were 3.78 Å apart. Its energy is taken from the orbital that it empties, in the distorted cell with that orbital filled, since r²SCAN would spread it out, and moves with the valence-band top from r²SCAN to HSE06.", "At a charge of −1, it has 4 S at 2.39 to 2.50 Å, where Zn had 4 S at 2.32 to 2.40 Å. At a charge of +1, it has 4 S at 2.30 to 2.33 Å, where Zn had 4 S at 2.32 to 2.40 Å, and lies 0.8 Å off the site, and 2 S atoms have moved 0.7 to 0.8 Å towards the defect's site, and two S have formed a bond of 2.15 Å. At a charge of 0 the defect has the localised hole. It is shared by two S, which close from 3.78 to 3.44 Å and hold 39% of its orbital each.", "These energies put the crystal 36 meV per atom above its competing phases of other formulas, so it is taken as level with them, which narrows the chemical potentials' range or fixes them.", "At a charge of 0 the defect can capture an electron from the conduction-band bottom, which frees 2.82 eV. The atoms then move, by 3.3 amu^½ Å in mass-weighted distance, and give 0.67 eV to phonons, so the emission peaks at 2.16 eV. Of that relaxation, 0.17 eV is the correction for the cell's size, mostly for the ions' polarisation beyond it. The motion and its forces are only those within the cell. By the forces that set off that motion, the phonons' mean energy is 28 meV, and so the Huang–Rhys factor is 24. That makes the band 0.32 eV wide at half its height in the cold, and 0.46 eV at 300 K. The two states' parabolas cross 1.8 eV up, which is the classical barrier to capture without light. Any error in HSE06's gap passes into these energies. Stiff modes rule the phonons' mean energy, so the Huang–Rhys factor is a lower bound. In our tests in GaN, this method's emission peaks were 0.15 to 0.9 eV too low.", "These numbers aren't settled, and are only for information. Counted from the valence-band top, the runs put the level (+1/0) at 0.34 eV.", "With the Fermi level less than 2.05 eV below the conduction-band bottom its energy is below zero, so it would form until it had pushed the Fermi level back.", "The charge 0 is stable by only 0.11 eV, which is within this method's error, so it may not be stable at all. This Li has no valence electron left to give once the defect's charge is −1, so at +1 the further holes are on the host's atoms. Only the nearest neighbours are listed, so longer bonds may be left out. HSE06 often makes so wide a gap too narrow, by a few tenths of an eV or, in the widest, by over 2 eV, so levels may lie further from one edge or both than is given, and one just inside the true gap may be missed. The edges' error also passes into the formation energies of charged states, and of those with a shallow or localised carrier."]}, "run_times": {"this_property": ["Our DFT code, r²SCAN single point (24 atoms, 16 k-points): 11 s on 4 vCPUs (AMD EPYC 9R45).", "Our DFT code, HSE06 single point (24 atoms, 24 k-points): 1.8 min on 32 vCPUs (AMD EPYC).", "Our DFT code, r²SCAN single point with band energies (24 atoms, 32 k-points, bands at 4 k-points): 33 s on 4 vCPUs (AMD EPYC).", "Our DFT code, r²SCAN DFPT Γ-point phonons, permittivity and Born charges with their ground state (24 atoms, 30 k-points, further k-points of its own for the field's response): 2.3 min on 16 vCPUs (AMD EPYC).", "pydefect, finite-size charge corrections, 16 runs: 2 to 4 s each on 4 vCPUs (Intel Xeon), summing to 44 s.", "Its runs, timed or not, include those on the perfect crystal, and any on an element, but not those behind its hull of competing phases."]}}